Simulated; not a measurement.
{"formula": "Ba4ZrTi3O12", "space_group": "I4mm", "property": "thermal expansion", "method": {"name": "harmonic phonons by finite displacements in r²SCAN", "program": "Our DFT code for the forces and phonopy 4.13 for the interpolation, with our own scripts for the force constants and sums", "known_error": "In our tests of r²SCAN, 11 of 136 crystals with a measured structure had an imaginary mode, and in 7 crystals whose lowest mode was at 20i to 73i cm⁻¹, VASP's lay within 9 cm⁻¹ of it."}, "notes": ["The remaining notes are on the crystal's structure and ground state.", "The gap in r²SCAN is typically 20 to 30% too narrow, by our tests."], "structure": {"cell": {"a": 8.073, "c": 8.209}, "sites": [["Ba", "8c", 0.2493, 0.2493, 0], ["Zr", "2a", 0, 0, 0.2525], ["Ti", "2a", 0, 0, 0.7505], ["Ti", "4b", 0, 0.5, 0.2376], ["O", "2a", 0, 0, -0.0004], ["O", "2a", 0, 0, 0.5147], ["O", "4b", 0, 0.5, 0.0163], ["O", "8d", 0.2496, 0, 0.7561], ["O", "8d", 0.2585, 0, 0.2594]], "relaxed_in": "r²SCAN", "starting_structure": "an ordered model of a disordered alloy, made by putting other elements into a structure from the Materials Project or the Crystallography Open Database and relaxing it with the learned potential PET-OMat"}, "values": {"mean_linear_expansion_at_300_K_1e-6_per_K": null}, "ground_state": {"method": "r²SCAN", "program": "our DFT code", "energy_above_hull_meV_per_atom": 7, "magnetic_order": "none"}, "notes_on_the_results": {"notes": ["No expansion was calculated, since the quasi-harmonic approximation needs every phonon to be real.", "There are imaginary modes at 3 of the 4 wavevectors that were calculated. The lowest calculated mode is 234i cm⁻¹ at Γ. It has 58% of its kinetic energy on Ti and 42% on O, and moves the atoms mostly perpendicular to c. So the crystal would distort at 0 K, unless zero-point motion prevents it. Heat can make such a structure stable, which harmonic phonons can't show."]}, "run_times": {"this_property": ["Our DFT code, r²SCAN single point (20 atoms, 128 k-points): 33 s on 4 vCPUs (AMD EPYC).", "Our DFT code, r²SCAN single point, 90 runs: from 15 s (20 atoms, 128 k-points) to 83 s (40 atoms, 64 k-points) on 16 vCPUs, summing to 51 min.", "Our DFT code, r²SCAN DFPT permittivity and Born charges with their ground state (20 atoms, 4×4×4 k-mesh, further k-points of its own for the field's response): 14 s on 16 vCPUs (AMD EPYC).", "phonopy, phonon spectrum and thermal properties from given force constants (20 atoms): 3 s on 4 vCPUs (AMD EPYC).", "phonopy, phonon density of states from given force constants (20 atoms): 2 s on 4 vCPUs (Intel Xeon).", "Together these used 14 vCPU-hours."]}}